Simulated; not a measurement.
{"material": "amorphous AlTaO₄ on monolayer MoS₂", "family": "amorphous insulators on monolayer channels", "design": {"channel": "MoS2", "host": "Ta", "guest": "Al", "share": 0.5, "nitrogen": 0}, "what": "one cell of amorphous AlTaO₄", "formula": "Al18Ta18O72", "method": "Quenched from the melt with the learned potential PET-MAD, which also gave the vibrations, and relaxed with its cell in r²SCAN (our DFT code). The gap with vibrations is from one snapshot, so its difference from the gap at rest is noisy. A gap is at Γ. It passes over one filled level for every 20 anions, and up to as many empty ones that are spread over fewer than ten atoms. The optical permittivity is from r²SCAN in VASP.", "check_against_measurements": {"summary": "This method failed its check, against 20 barriers for holes by photoemission on MoS₂ and WS₂ of one or more layers. A change of insulator was 1.31 eV off (root mean square), where 0.5 was allowed and predicting no change gives 1.28. The values were 1.0 eV off, and the worst, one each of TiO₂ and ZnO, 2.5 eV. Three changes of channel on silica were 0.95 eV off, against 0.57. Six conduction edges by internal photoemission were from 0.4 eV too low to 1.4 eV too high. These figures are from before hydrogen was tethered to the anions in the melt. The channel's gap, which the barrier for electrons subtracts, is unchecked, as are the density, the permittivity and the bonds.", "properties": {}}, "caveats": ["By our own rule, a cell is partly crystallised if its cations' strongest Bragg peak is over half a perfect crystal's. Glassy ones have 0.15 to 0.4 of it, and some lie between.", "The hybrid's gaps of these glasses can miss those of real films by about 2 eV either way. Silica's is 9.9 eV against a measured 8.9 (Afanas'ev and Stesmans, 2000)."], "quench_ps": 13.8, "partly_crystallised": false, "density_g_cm3": 5.367, "optical_permittivity_zz": 3.263, "gap_ev": {"r2scan": 4.123, "hse06": 5.279, "dielectric_dependent_pbe0": 6.609, "dielectric_dependent_pbe0_with_vibrations": 6.359}, "cations": {"Al": {"anions_around": 4.333, "median_bond_angstrom": 1.781}, "Ta": {"anions_around": 5.667, "median_bond_angstrom": 1.963}}, "largest_force_left_ev_angstrom": 0.033, "structure_from_learned_potential": {"lattice_angstrom": [[11.479, 0.0, 0.0], [0.0, 11.479, 0.0], [0.0, 0.0, 11.479]], "sites_fractional": [["Ta", 0.7658, 0.6503, 0.4781], ["Al", 0.4887, 0.7456, 0.4401], ["Ta", 0.9034, 0.8324, 0.6779], ["O", 0.2657, 0.0104, 0.3197], ["Al", 0.0537, 0.0078, 0.5383], ["O", 0.2409, 0.5003, 0.2255], ["Al", 0.1453, 0.2455, 0.0461], ["O", 0.4691, 0.6776, 0.8251], ["O", 0.4335, 0.1585, 0.426], ["O", 0.1114, 0.3862, 0.0888], ["O", 0.24, 0.6923, 0.7588], ["Ta", 0.8378, 0.5184, 0.2417], ["O", 0.5236, 0.3202, 0.5879], ["O", 0.927, 0.9088, 0.5171], ["O", 0.7596, 0.509, 0.3831], ["O", 0.7787, 0.7506, 0.6105], ["O", 0.8686, 0.3397, 0.2514], ["O", 0.4205, 0.8858, 0.4151], ["Al", 0.6528, 0.5538, 0.0689], ["Ta", 0.097, 0.5397, 0.1388], ["Al", 0.2606, 0.9109, 0.4537], ["Al", 0.1523, 0.3874, 0.5438], ["O", 0.4688, 0.2567, 0.0752], ["O", 0.1533, 0.7006, 0.1666], ["Ta", 0.0178, 0.1103, 0.7909], ["O", 0.4128, 0.0574, 0.9256], ["O", 0.6001, 0.0912, 0.8058], ["Al", 0.1574, 0.7885, 0.6675], ["Ta", 0.227, 0.8129, 0.0676], ["O", 0.3302, 0.9305, 0.0947], ["O", 0.002, 0.5359, 0.2758], ["O", 0.9722, 0.0058, 0.9084], ["O", 0.31, 0.4776, 0.8964], ["O", 0.9273, 0.5345, 0.0788], ["O", 0.2718, 0.8045, 0.5677], ["Ta", 0.3171, 0.5228, 0.3648], ["O", 0.0374, 0.7279, 0.586], ["Ta", 0.5997, 0.235, 0.7023], ["O", 0.5769, 0.7008, 0.0593], ["Ta", 0.4061, 0.7757, 0.7119], ["Ta", 0.7751, 0.0258, 0.2723], ["O", 0.0626, 0.9178, 0.6964], ["O", 0.93, 0.9835, 0.2552], ["O", 0.9148, 0.4596, 0.8412], ["O", 0.7242, 0.341, 0.7205], ["Ta", 0.9164, 0.6058, 0.9218], ["Ta", 0.4168, 0.3617, 0.9528], ["O", 0.043, 0.4104, 0.6454], ["O", 0.3297, 0.915, 0.7607], ["O", 0.3196, 0.6856, 0.9988], ["O", 0.2116, 0.0289, 0.5485], ["Ta", 0.1103, 0.0337, 0.2557], ["O", 0.4043, 0.6568, 0.3505], ["O", 0.7217, 0.8931, 0.1775], ["O", 0.8752, 0.2984, 0.5249], ["O", 0.6915, 0.1372, 0.6044], ["O", 0.8983, 0.7812, 0.0228], ["O", 0.0541, 0.1013, 0.4083], ["O", 0.8326, 0.1313, 0.3998], ["O", 0.0335, 0.1861, 0.2151], ["O", 0.4172, 0.1289, 0.6775], ["Al", 0.2315, 0.6073, 0.8858], ["O", 0.8084, 0.945, 0.7421], ["O", 0.7377, 0.1491, 0.1802], ["Al", 0.2707, 0.139, 0.6388], ["Ta", 0.7288, 0.7874, 0.057], ["Al", 0.006, 0.8906, 0.9978], ["O", 0.6361, 0.719, 0.4134], ["O", 0.5019, 0.3121, 0.8314], ["O", 0.0804, 0.3404, 0.4146], ["O", 0.6889, 0.8809, 0.9351], ["O", 0.0426, 0.2227, 0.9354], ["O", 0.5397, 0.8913, 0.7385], ["Al", 0.6673, 0.9537, 0.8005], ["Ta", 0.9679, 0.2456, 0.3565], ["Al", 0.4654, 0.6445, 0.9698], ["O", 0.9339, 0.7184, 0.8015], ["O", 0.9621, 0.1022, 0.6227], ["O", 0.9127, 0.2427, 0.7705], ["O", 0.1151, 0.8775, 0.3935], ["O", 0.5145, 0.4998, 0.0097], ["O", 0.2222, 0.5152, 0.4946], ["O", 0.0925, 0.9228, 0.1272], ["O", 0.0938, 0.5929, 0.9587], ["O", 0.2098, 0.1258, 0.1284], ["O", 0.4813, 0.7104, 0.5847], ["Al", 0.8294, 0.1504, 0.5539], ["Al", 0.767, 0.2922, 0.1361], ["Al", 0.4478, 0.0189, 0.7801], ["Ta", 0.3723, 0.1138, 0.0642], ["O", 0.2842, 0.2523, 0.9737], ["O", 0.4102, 0.3956, 0.3864], ["O", 0.4785, 0.0657, 0.1881], ["O", 0.7506, 0.6443, 0.176], ["O", 0.267, 0.2811, 0.5661], ["O", 0.8092, 0.2917, 0.9974], ["Al", 0.92, 0.3133, 0.9078], ["Al", 0.0025, 0.7898, 0.4483], ["O", 0.1345, 0.8289, 0.9369], ["O", 0.8192, 0.5321, 0.5975], ["Al", 0.4096, 0.2911, 0.4976], ["O", 0.7527, 0.6127, 0.9558], ["Ta", 0.4726, 0.0305, 0.3436], ["Ta", 0.8785, 0.397, 0.6606], ["O", 0.631, 0.005, 0.3678], ["O", 0.1694, 0.1399, 0.7541], ["O", 0.8888, 0.7064, 0.3884], ["O", 0.705, 0.4342, 0.1512]]}, "structure_after_r2scan": {"lattice_angstrom": [[11.131, -0.133, -0.102], [-0.133, 11.47, 0.302], [-0.102, 0.302, 11.871]], "sites_fractional": [["Ta", 0.7748, 0.6473, 0.4794], ["Al", 0.4933, 0.7493, 0.4454], ["Ta", 0.9038, 0.8328, 0.6804], ["O", 0.2807, 0.0187, 0.3296], ["Al", 0.0476, 0.0297, 0.5377], ["O", 0.2517, 0.4975, 0.2157], ["Al", 0.1371, 0.235, 0.0591], ["O", 0.4759, 0.6696, 0.8196], ["O", 0.4478, 0.1684, 0.4258], ["O", 0.1101, 0.3792, 0.0936], ["O", 0.2409, 0.6997, 0.7637], ["Ta", 0.8366, 0.5076, 0.238], ["O", 0.52, 0.325, 0.5883], ["O", 0.9379, 0.9181, 0.5186], ["O", 0.7729, 0.5136, 0.3799], ["O", 0.7833, 0.7562, 0.6014], ["O", 0.8684, 0.3321, 0.2378], ["O", 0.4278, 0.891, 0.4275], ["Al", 0.652, 0.5491, 0.0676], ["Ta", 0.0992, 0.533, 0.1329], ["Al", 0.2674, 0.915, 0.4624], ["Al", 0.1405, 0.3827, 0.5314], ["O", 0.4933, 0.2444, 0.0477], ["O", 0.1619, 0.6941, 0.1628], ["Ta", 0.0132, 0.1056, 0.7884], ["O", 0.3949, 0.047, 0.9251], ["O", 0.5939, 0.0892, 0.8134], ["Al", 0.1769, 0.8323, 0.6949], ["Ta", 0.2368, 0.8087, 0.0674], ["O", 0.3432, 0.9226, 0.1094], ["O", 0.0051, 0.5306, 0.2676], ["O", 0.9669, 0.0083, 0.9142], ["O", 0.3065, 0.4814, 0.8994], ["O", 0.9238, 0.5299, 0.0768], ["O", 0.2789, 0.8137, 0.5791], ["Ta", 0.3147, 0.5296, 0.3563], ["O", 0.0513, 0.7572, 0.6117], ["Ta", 0.5899, 0.2321, 0.7031], ["O", 0.5734, 0.6941, 0.0546], ["Ta", 0.4123, 0.7715, 0.7081], ["Ta", 0.7704, 0.0133, 0.2702], ["O", 0.0557, 0.9417, 0.7147], ["O", 0.9325, 0.9793, 0.2656], ["O", 0.9166, 0.4562, 0.843], ["O", 0.7155, 0.3381, 0.733], ["Ta", 0.9118, 0.5964, 0.9199], ["Ta", 0.4168, 0.3591, 0.9434], ["O", 0.0392, 0.4035, 0.637], ["O", 0.3145, 0.9087, 0.7591], ["O", 0.3234, 0.6887, 0.9912], ["O", 0.2085, 0.03, 0.5536], ["Ta", 0.119, 0.019, 0.2555], ["O", 0.3983, 0.6701, 0.3575], ["O", 0.721, 0.8914, 0.1709], ["O", 0.8401, 0.311, 0.5344], ["O", 0.6801, 0.1361, 0.6093], ["O", 0.898, 0.7792, 0.0252], ["O", 0.0653, 0.0962, 0.3965], ["O", 0.8336, 0.1357, 0.3987], ["O", 0.042, 0.1763, 0.2008], ["O", 0.4141, 0.1271, 0.6807], ["Al", 0.2294, 0.6114, 0.8857], ["O", 0.8092, 0.9494, 0.7385], ["O", 0.7408, 0.1425, 0.1809], ["Al", 0.2663, 0.1447, 0.6377], ["Ta", 0.7282, 0.7862, 0.0561], ["Al", 0.0074, 0.8918, 0.0017], ["O", 0.6411, 0.718, 0.4128], ["O", 0.4812, 0.3132, 0.8166], ["O", 0.0604, 0.3292, 0.4129], ["O", 0.6871, 0.8804, 0.9334], ["O", 0.0446, 0.2186, 0.9381], ["O", 0.5339, 0.8948, 0.7416], ["Al", 0.6689, 0.9577, 0.8015], ["Ta", 0.9687, 0.2288, 0.3345], ["Al", 0.4659, 0.6361, 0.9608], ["O", 0.9244, 0.7194, 0.8057], ["O", 0.9584, 0.1205, 0.6139], ["O", 0.9085, 0.239, 0.7729], ["O", 0.1308, 0.8713, 0.3862], ["O", 0.5163, 0.4924, 0.0028], ["O", 0.2072, 0.5117, 0.4724], ["O", 0.0931, 0.9157, 0.1318], ["O", 0.0932, 0.5948, 0.9613], ["O", 0.2193, 0.1124, 0.1321], ["O", 0.4874, 0.7096, 0.5877], ["Al", 0.8161, 0.1592, 0.5471], ["Al", 0.7584, 0.2875, 0.1276], ["Al", 0.4361, 0.0149, 0.7866], ["Ta", 0.38, 0.1101, 0.0603], ["O", 0.2838, 0.251, 0.9885], ["O", 0.4165, 0.4093, 0.3859], ["O", 0.4811, 0.0785, 0.1953], ["O", 0.7502, 0.6371, 0.1703], ["O", 0.2632, 0.2805, 0.5528], ["O", 0.8048, 0.292, 0.9951], ["Al", 0.9185, 0.3048, 0.9057], ["Al", 0.0182, 0.7992, 0.467], ["O", 0.1386, 0.8392, 0.9422], ["O", 0.8118, 0.5354, 0.6037], ["Al", 0.412, 0.2972, 0.49], ["O", 0.7471, 0.6078, 0.9535], ["Ta", 0.4686, 0.0399, 0.3462], ["Ta", 0.87, 0.3925, 0.661], ["O", 0.6341, 0.9967, 0.3677], ["O", 0.1675, 0.1498, 0.7509], ["O", 0.91, 0.7086, 0.4082], ["O", 0.6963, 0.4256, 0.1513]]}, "run_times": ["r²SCAN and HSE06 on the channel in our DFT code, 2 runs (3 to 12 atoms): 8 to 30 s each on 16 vCPUs (AMD EPYC, Intel Xeon).", "melt, quench and vibrations of the glass with PET-MAD, 6 runs (108 atoms): 1,697 to 1,790 s each on 4 vCPUs (AMD EPYC).", "r²SCAN relaxation of the glass in our DFT code, 6 runs (108 atoms): 125 to 575 s each on 16 vCPUs (AMD EPYC).", "levels of the glass in our DFT code, once with HSE06 and twice with dielectric-dependent PBE0, 6 runs (108 atoms): 189 to 618 s each on 16 vCPUs (AMD EPYC, Intel Xeon).", "melt and quench of the film with PET-MAD, 16 runs (132 atoms): 754 to 1,590 s each on 4 vCPUs (Intel Xeon).", "relaxation of the sheet on the film with PET-MAD and D3, 16 runs (168 atoms): 228 to 507 s each on 4 vCPUs (AMD EPYC, Intel Xeon).", "r²SCAN+rVV10 relaxation of the stack in our DFT code, 16 runs (168 atoms): 55 to 116 s each on 16 vCPUs (AMD EPYC, Intel Xeon)."]}